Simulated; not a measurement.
{"material": "amorphous Si₆₉P₂₁Sr₁₀ oxide", "nominal_atomic_percent": {"O": 66.72, "P": 6.99, "Si": 22.96, "Sr": 3.33}, "how_its_cells_were_made": "The learned potential PET-MAD-S 1.6 cooled 6 melts of about 101 atoms (starting temperature 4000 to 4500 K) at 88 to 98 K/ps, with its pressure corrected to DFT's, to 45% of their starting temperature, and then to 300 K in a few ps. VASP, in r²SCAN+rVV10 without spin, then relaxed each glass's atoms and volume at 0 K. Springs kept the hot anions from pairing. So fast a quench leaves more disorder than a real glass has, and the composition may really crystallise or unmix.", "cells": 6, "density": {"method": "The volume that VASP's r²SCAN+rVV10 gave after the learned potential's quench.", "known_error": "It was 4% from the measured density (root mean square) in 45 oxide glasses and dense films.", "caution": "Some of these results are doubtful; see the notes after them.", "g_per_cm3": 2.54, "notes_on_the_results": {"caution": ["In cell 1, 10% of the volume lies over 2.2 Å from any atom, where another cell of this glass has 2%. Such holes can put the density, the conductivity and the dielectric constants far under a dense film's."]}}, "thermal_conductivity": {"method": "Calculated by the harmonic theory of Allen and Feldman, in r²SCAN+rVV10 without spin, by our plane-wave PAW DFT code. That relaxed each cell's atoms again at its volume, to 0.003 eV/Å, and found its force constants by perturbation theory, at 500 eV and Γ. They were interpolated to 4×4×4 wavevectors, with the long-ranged forces of the Born charges. A mode's diffusivity sums its couplings to the others by the heat flux, and we gave that sum's delta function a Gaussian's standard deviation of 1.4 to 1.5 meV, which is four spacings of the lower half of the modes. The modes have Bose–Einstein statistics, and the structure is frozen at every temperature. Anharmonicity, the long free paths of sound waves, any electrons' heat and a film's interfaces are left out.", "known_error": "It usually reads low, and it failed its check on films. For about 55 bulk oxide glasses at room temperature, it gave a median 0.8 of the measured value, and 0.65 to 1.1 for eight in ten. About a quarter of those were measured as diffusivities, which we multiplied by our own heat capacities. For 19 oxide and nitride films the median was 0.8 too, but that range was 0.5 to 1.6, and it predicted the changes between one laboratory's films no better than assuming none. In–Zn and In–Ga–Zn oxides read 0.45 to 0.75, and no oxide of Hf or Zr could be checked. Other temperatures are nearly unchecked, and the cold values can be much lower still, as Si₃N₄'s was at 100 K.", "numerical_tests": "In tests on three to fourteen oxide cells each, other k-points, a higher cutoff or HSE06 moved the value at 300 K by under 2%. Twice the atoms moved Al₂O₃'s by 2%, and SiO₂'s by −1 ± 8%. VASP's force constants, with our own sum, agreed within 3% in two cells.", "at_300_k_w_per_m_k": 0.753, "its_standard_error_over_the_cells": 0.04, "by_cell_at_300_k_w_per_m_k": {"1": 0.573, "2": 0.764, "3": 0.759, "4": 0.74, "5": 0.902, "6": 0.78}, "thermal_diffusivity_at_300_k_mm2_per_s": 0.434, "by_temperature_w_per_m_k": {"100 K": 0.394, "150 K": 0.532, "200 K": 0.628, "250 K": 0.699, "300 K": 0.753, "400 K": 0.829, "500 K": 0.877, "600 K": 0.91}}, "minimum_thermal_conductivity": {"method": "Cahill and Pohl's formula, for comparison, with the speeds of sound from Voigt's averages of VASP's r²SCAN+rVV10 elastic constants. For those a learned potential proposed how the ions follow a strain.", "known_error": "For about 75 oxides and nitrides, the value at 300 K was a median 1.0 times the measured one, and 0.7 to 1.6 for eight in ten. Such cells' Young's moduli average about a fifth under the measured ones, so the speeds are probably a tenth low.", "longitudinal_and_transverse_speeds_km_per_s": [5.01, 3.01], "at_300_k_w_per_m_k": 0.93, "at_high_temperature_w_per_m_k": 1.0}, "thermodynamics": {"method": "Our harmonic sums over the same r²SCAN+rVV10 modes of our DFT code, at constant volume.", "known_error": "They weren't checked against measurements. They leave out anharmonicity, expansion, the glass transition and the configurational entropy.", "heat_capacity_j_per_g_k": {"100 K": 0.262, "150 K": 0.397, "200 K": 0.509, "250 K": 0.602, "300 K": 0.681, "400 K": 0.802, "500 K": 0.885, "600 K": 0.942}, "vibrational_entropy_at_300_k_j_per_k_and_mole_of_atoms": 15.4, "zero_point_energy_mev_per_atom": 102.0}, "vibrations": {"method": "Our sums over the same harmonic r²SCAN+rVV10 modes and Allen–Feldman diffusivities of our DFT code, with the cells pooled. A participation ratio is 1 where all atoms share a mode's energy equally.", "known_error": "They weren't checked against measurements. In four cells of various glasses, VASP's wavenumbers agreed within about 5 cm⁻¹ (root mean square). So small a cell describes the lowest band poorly, and overstates a localised mode's participation ratio.", "columns": ["per cent of the modes", "their mean diffusivity in mm²/s", "per cent of the conductivity at 300 K", "their mean participation ratio at Γ", "per cent of the infrared intensity at Γ, by the Born charges of every cell"], "by_wavenumber_per_cm": {"0 to 100": [8.1, 0.744, 22.6, 0.33, 0.3], "100 to 200": [12.4, 0.594, 26.9, 0.43, 1.0], "200 to 300": [11.2, 0.468, 17.8, 0.46, 1.2], "300 to 400": [12.1, 0.377, 13.9, 0.45, 3.6], "400 to 500": [11.9, 0.275, 8.6, 0.43, 11.0], "500 to 600": [6.2, 0.196, 2.7, 0.35, 3.4], "600 to 700": [4.7, 0.29, 2.4, 0.33, 2.4], "700 to 800": [6.2, 0.253, 2.2, 0.28, 4.3], "800 to 900": [5.1, 0.141, 0.9, 0.21, 5.2], "900 to 1000": [3.0, 0.062, 0.1, 0.09, 12.2], "1000 to 1100": [7.7, 0.175, 0.8, 0.2, 34.8], "1100 to 1200": [7.2, 0.238, 0.8, 0.22, 13.0], "1200 to 1300": [3.2, 0.183, 0.2, 0.1, 6.1], "1300 to 1400": [0.9, 0.066, 0.0, 0.04, 1.6]}}, "dielectric_response": {"method": "Perturbation theory in r²SCAN+rVV10 by our DFT code, on a shifted 2×2×2 mesh, with the ions' part from the harmonic modes at Γ. One soft mode can dominate that part in a cell, so these are medians over every cell.", "known_error": "These weren't themselves checked against measurements. In 356 oxide cells both constants were a median 2% above those of a method in VASP, whose static constant erred by about 25% against measured oxides. That one was 1.6 to 1.8 times too high for five of nine films with much La or Zr, and only 0.4 to 0.6 of the four highest measured constants, those of Nb₂O₅, SrTa₂O₆, LaLuO₃ and a bismuth borate.", "electronic_dielectric_constant": 2.32, "static_dielectric_constant": 4.96, "mean_born_charges_e": {"O": -1.6, "P": 3.39, "Si": 3.24, "Sr": 2.46}}, "run_times": ["r²SCAN+rVV10 relaxation, perturbation theory with a field and Allen–Feldman sums in our DFT code, 6 runs (98 to 103 atoms): 411 to 1,107 s each on 16 vCPUs (AMD EPYC)."]}